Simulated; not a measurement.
{"formula": "Na3Sb", "space_group": "Fm-3m", "property": "spin–orbit splittings at the band edges", "method": {"name": "r²SCAN with spin–orbit coupling", "program": "dft", "known_error": "In our tests on 11 semiconductors with no atom heavier than tellurium, r²SCAN's split-off energies were typically 5% under the measured ones (in Carrier and Wei, arXiv:cond-mat/0403409), while its gaps are usually too narrow, and its spin splittings have had only one test against measurement (Sakano et al., arXiv:1205.3005)."}, "notes": ["The bands, and so the gap, were made self-consistent with spin–orbit coupling, with no atom moved.", "The crystal has an inversion, which with time reversal keeps every level twofold, so no band's spins are split.", "The remaining notes are on the crystal's structure and ground state.", "Without spin–orbit coupling, a narrow gap in r²SCAN+rVV10 of a compound of Sb, Te, Hg or Tl can be too wide as well as too narrow.", "With spin–orbit coupling a gap in r²SCAN+rVV10 is usually too narrow, so it needn't be nearer the real one than the gap without."], "structure": {"cell": {"a": 7.427}, "sites": [["Na", "4a", 0, 0, 0], ["Na", "8c", 0.25, 0.25, 0.25], ["Sb", "4b", 0.5, 0.5, 0.5]], "relaxed_in": "r²SCAN+rVV10", "starting_structure": "a calculated one from the Materials Cloud three-dimensional crystals database, as copied in the data set Massive Atomic Diversity"}, "values": {"r²SCAN_gap_without_the_coupling_eV": 1.2, "r²SCAN_gap_with_the_coupling_eV": 1.03, "valence_top_at": "Γ", "conduction_bottom_at": "Γ", "valence_split_off_energy_eV": 0.54, "valence_spin_splitting_meV": 0, "valence_spin_splitting_coefficient_α_eV_Å": 0, "conduction_spin_splitting_meV": 0, "conduction_spin_splitting_coefficient_α_eV_Å": 0}, "measured": ["Measured on Na3Sb (α, P63/mmc): band gap 1.1 eV.", "Measured on Na3Sb (hexagonal, Na3As type, P63/mmc): band gap 1.1 eV (n-type).", "Measured on Na3Sb (hexagonal, P63/mmc): band gap 1.1 eV (n-type photocathode)."], "ground_state": {"method": "r²SCAN+rVV10", "program": "dft", "energy_above_hull_meV_per_atom": 15, "magnetic_order": "none"}, "notes_on_the_results": {"notes": ["Without the coupling, the valence edge at Γ is a threefold level. With it, the edge there is fourfold, counting spins, and a twofold level lies 543 meV lower, which is the split-off energy.", "Without the coupling, the conduction edge isn't a threefold level that lies clear of the other bands, so it gets no split-off energy.", "The remaining notes are on the crystal's structure and ground state.", "The crystal lies 15 meV per atom above another structure of this formula, a measured one (COD 1010292) in space group P6_3/mmc."]}, "run_times": {"this_property": ["r²SCAN single point, 2 runs (4 atoms): 4 s (5×5×5 k-mesh) and 6 s (7×7×7 k-mesh) on 4 vCPUs (AMD EPYC).", "r²SCAN single point with band energies, 5 runs (4 atoms, 5×5×5 k-mesh): from 4 s (bands at 12 k-points) to 6 s (bands at 29 k-points) on 4 vCPUs (AMD EPYC), summing to 25 s.", "r²SCAN+SOC single point with band energies (4 atoms, 5×5×5 k-mesh, with a search for the band edges over many further k-points): 7 s on 16 vCPUs (AMD EPYC).", "Together these used 4.2 vCPU-minutes."]}}